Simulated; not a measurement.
{"formula": "BaPd2Sb2", "space_group": "I4/mmm", "property": "Mössbauer parameters", "of": {"nucleus": "121Sb"}, "method": {"name": "r²SCAN+rVV10", "program": "dft", "known_error": "In our tests its isomer shifts missed 16 measured ones by 0.5 mm/s on average, and its quadrupole couplings missed 83 measured ones of various elements, three of them Sb's, by 10% in the median."}, "notes": ["The parameters are for atoms at rest. Velocities are for the γ ray of 37.13 keV. The coupling is eQVzz, for the ground level's tabulated quadrupole moment Q of −543 mb (Stone, IAEA, INDC(NDS)-0833, 2021).", "The isomer shift is against InSb, from the density at the nucleus by a straight line that is fitted to the measured shifts of 16 sites. In our tests that line put InSb itself at +0.47 mm/s, and not at zero. How well it ranks similar crystals hasn't been tested.", "Spin–orbit coupling is left out, which can move the gradients at and beside Sb. In our tests it moved some heavy elements' by next to nothing, and Bi's in Bi₂Se₃ by over half."], "caution": "The crystal's structure or ground state is in some doubt; see the notes after the results.", "structure": {"cell": {"a": 4.715, "c": 11.056}, "sites": [["Ba", "2a", 0, 0, 0], ["Pd", "4d", 0, 0.5, 0.25], ["Sb", "4e", 0, 0, 0.3653]], "relaxed_in": "r²SCAN+rVV10", "starting_structure": "a calculated one from the Materials Project"}, "values": {"sites": {"Sb": {"isomer_shift_mm_per_s": 0.55, "quadrupole_coupling_mm_per_s": -9.45, "Vzz_1e21_V_per_m2": 21.5, "asymmetry": 0, "Vzz_axis": "along c (towards a neighbouring Sb)"}}}, "ground_state": {"method": "r²SCAN+rVV10", "program": "dft", "energy_above_hull_meV_per_atom": 12, "magnetic_order": "none"}, "notes_on_the_results": {"notes": ["By Löwdin's projections, Sb's valence shell holds 1.56 s and 3.45 p electrons, of which the p orbital along the axis of Vzz holds 1.00 electrons, and the two across it 1.23 each on average. These counts move charge from anions to cations, so they compare only between sites with like neighbours, and to about 0.03 electron. In our tests such counts followed large changes of a gradient, but not always those of about 10%. In a few test crystals an s electron was worth about −19 mm/s of shift, and a p electron +1.", "The remaining notes are on the crystal's structure and ground state.", "The crystal lies 12 meV per atom above another structure of this formula, one from the Materials Project in space group P4/nmm."]}, "run_times": {"this_property": ["r²SCAN+rVV10 single point with electric field gradients (5 atoms, 3,200 k-points): 8 s on 16 vCPUs (AMD EPYC).", "r²SCAN+rVV10 single point with electric field gradients (5 atoms, 1,600 k-points): 12 s on 4 vCPUs (AMD EPYC).", "r²SCAN+rVV10 single point (5 atoms, 864 k-points): 11 s on 4 vCPUs (AMD EPYC).", "Together these used 3.7 vCPU-minutes."]}}